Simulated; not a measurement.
{"formula": "Sc3IrGa3Si2", "space_group": "P-62m", "property": "Bader charges", "method": {"name": "r²SCAN, with Bader's analysis of the density", "program": "our DFT code", "known_error": "In our tests on over 100 crystals, our DFT code's and VASP's mean charges of an element differed by 0.01 e in the median, and by about 0.3 e at most, in perchlorates, where our DFT code's match a calculation with all the electrons."}, "notes": ["A Bader charge is not an oxidation state: in a salt it's usually smaller, and in an alloy it also counts how the atoms share the space.", "Our own script averages the atoms' charges, and gives any maximum of the density on a bond between two like atoms of a non-metal or metalloid to those atoms.", "Electrons between the atoms, as in an electride, count as an atom's unless the density has a maximum there.", "The values leave out spin–orbit coupling."], "structure": {"cell": {"a": 6.591, "c": 4.04}, "sites": [["Sc", "3f", 0.4159, 0, 0], ["Ir", "1a", 0, 0, 0], ["Ga", "3g", 0.7548, 0, 0.5], ["Si", "2d", "1/3", "2/3", 0.5]], "relaxed_in": "r²SCAN", "starting_structure": "a calculated one from the Alexandria database"}, "values": {"mean_charges_e": {"Sc": 1.54, "Ir": -1.81, "Ga": 0.06, "Si": -1.49}, "mean_basin_volumes_Å3": {"Sc": 11.3, "Ir": 24.1, "Ga": 15.5, "Si": 23.7}}, "ground_state": {"method": "r²SCAN", "program": "our DFT code", "energy_above_hull_meV_per_atom": 9, "magnetic_order": "none"}, "run_times": {"this_property": ["Our DFT code, r²SCAN single point with Bader charges (9 atoms, 768 k-points): 29 s on 4 vCPUs (AMD EPYC)."]}}